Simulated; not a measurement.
{"formula": "TiTa2Si2", "space_group": "P4/mbm", "property": "relaxed structure and formation energy", "method": {"name": "r²SCAN", "program": "dft", "known_error": "On alloys and other crystals with few anions or none in our tests, it missed measured formation enthalpies by 0.05 eV per atom and volumes by 1.5% on average. Its competing phases and elements may have used one too. Put on one zero, their energies agreed within 0.13 meV per atom in nine of ten, but about one magnetic run in fifty ended in another state."}, "notes": ["A learned potential took the relaxation's first steps, and DFT finished it. No distortion of lower symmetry was looked for, except any that an order of spins or orbitals brings, so the crystal may be unstable against one.", "The values with spin–orbit coupling rest on a further run, with no atom moved. All the others leave it out.", "The hull is built from a list of measured and predicted phases of these elements, in the same method. Most of those were relaxed by a learned potential and then loosely by DFT, which in a few left the potential's cell as it was.", "In our tests the cohesive energies of 22 transition metals missed by 0.4 eV per atom on average, and a compound carries its elements' errors in proportion.", "The states at the Fermi level are averaged over about 0.1 eV.", "The formation energy is relative to ω-Ti (lower in r²SCAN than its usual form), bcc Ta and diamond Si.", "Our list of phases has no other structure of this formula, so none was compared."], "structure": {"cell": {"a": 6.625, "c": 3.496}, "sites": [["Ti", "2a", 0, 0, 0], ["Ta", "4h", 0.1721, 0.6721, 0.5], ["Si", "4g", 0.3725, 0.8725, 0]], "relaxed_in": "r²SCAN", "before_relaxation": {"source": "a calculated one from the Open Quantum Materials Database", "space_group": "P4/mbm", "cell": {"a": 6.651, "c": 3.513}, "sites": [["Ti", "2a", 0, 0, 0], ["Ta", "4h", 0.1718, 0.6718, 0.5], ["Si", "4g", 0.372, 0.872, 0]]}}, "values": {"formation_energy_eV_per_atom": -0.728, "energy_above_hull_meV_per_atom": 5, "cohesive_energy_eV_per_atom": 6.71, "band_gap_eV": 0.0, "states_at_fermi_level_per_eV_per_atom": 0.23, "unenhanced_sommerfeld_coefficient_mJ_per_K2_per_mol_of_atoms": 0.55, "density_g_per_cm3": 10.09, "volume_Å3_per_atom": 15.34, "magnetic_order": "none", "formation_energy_with_spin_orbit_eV_per_atom": -0.725, "band_gap_with_spin_orbit_eV": 0.0, "states_at_fermi_level_with_spin_orbit_per_eV_per_atom": 0.23, "dimensions_of_bonding": 3, "is_polar": false, "nearest_neighbours_Å": {"Si–Si": 2.39, "Ta–Si": 2.57, "Ti–Si": 2.61}, "neighbours": {"Ti": "4 Si at 2.61 Å, 8 Ta at 3.01 Å and 2 Ti at 3.50 Å", "Ta": "6 Si (2 at 2.57 and 4 at 2.66 Å), 4 Ti at 3.01 Å and 7 Ta (1 at 3.22, 4 at 3.47 and 2 at 3.50 Å)", "Si": "1 Si at 2.39 Å, 6 Ta (2 at 2.57 and 4 at 2.66 Å) and 2 Ti at 2.61 Å"}, "lowest_mixture_of_other_formulas": [{"formula": "Ti3Ta3Si4", "space_group": "Amm2", "share_of_atoms": 0.5, "formation_energy_eV_per_atom": -0.772, "structure_is_by_analogy": true}, {"formula": "Ta5Si3", "space_group": "I4/mcm", "share_of_atoms": 0.4, "formation_energy_eV_per_atom": -0.669, "structure_is_from": "the Materials Project"}, {"formula": "TiSi", "space_group": "Pnma", "share_of_atoms": 0.1, "formation_energy_eV_per_atom": -0.796, "structure_is_from": "the Materials Project"}], "energy_above_that_mixture_meV_per_atom": 5}, "notes_on_the_results": {"notes": ["The relaxed crystal is itself among the listed phases, one from OQMD.", "No lower state came from starting with parallel spins.", "Its electrons could fill whole bands, but these overlap the next by at least 0.90 eV."]}, "run_times": {"relaxation_and_ground_state": ["The learned potential PET-MAD, first guess at the structure, which DFT may not use (10 atoms): 16 s on 4 vCPUs (AMD EPYC).", "r²SCAN single point, 5 runs (10 atoms): from 8 s (216 k-points, light settings) to 18 s (216 k-points, spin-polarised, light settings) on 4 vCPUs (AMD EPYC), summing to 66 s.", "r²SCAN relaxation (10 atoms, 224 k-points, 5 steps): 18 s on 4 vCPUs (AMD EPYC).", "r²SCAN single point with band energies (10 atoms, 300 k-points, bands at 158 k-points): 19 s on 16 vCPUs (Intel Xeon).", "r²SCAN single point with density of states (10 atoms, 108 k-points, 864-point k-mesh for the density of states): 20 s on 4 vCPUs (AMD EPYC).", "r²SCAN+SOC single point with density of states (10 atoms, 108 k-points, 864-point k-mesh for the density of states): 17 s on 16 vCPUs (AMD EPYC).", "Together these used 18 vCPU-minutes."]}}